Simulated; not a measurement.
{"formula": "YCd2", "space_group": "P6/mmm", "property": "relaxed structure and formation energy", "method": {"name": "r²SCAN", "program": "dft", "known_error": "On alloys and other crystals with few anions or none in our tests, it missed measured formation enthalpies by 0.05 eV per atom and volumes by 1.5% on average. Its competing phases and elements may have used one too. Put on one zero, their energies agreed within 0.13 meV per atom in nine of ten, but about one magnetic run in fifty ended in another state."}, "notes": ["A learned potential took the relaxation's first steps, and DFT finished it. No distortion of lower symmetry was looked for, except any that an order of spins or orbitals brings, so the crystal may be unstable against one.", "The hull is built from a list of measured and predicted phases of these elements, in the same method. Most of those were relaxed by a learned potential and then loosely by DFT, which in a few left the potential's cell as it was.", "In our tests the cohesive energies of 22 transition metals missed by 0.4 eV per atom on average, and a compound carries its elements' errors in proportion.", "The states at the Fermi level are averaged over about 0.1 eV.", "The formation energy is relative to hcp Y (ferromagnetic in r²SCAN, unlike the real metal; the moments lower it by about 40 meV per atom) and hcp Cd."], "caution": "Some of these results are doubtful; see the notes after them.", "structure": {"cell": {"a": 4.896, "c": 3.514}, "sites": [["Y", "1a", 0, 0, 0], ["Cd", "2d", "1/3", "2/3", 0.5]], "relaxed_in": "r²SCAN", "before_relaxation": {"source": "a measured one from the Crystallography Open Database", "space_group": "P-3m1", "cell": {"a": 4.882, "c": 3.501}, "sites": [["Y", "1a", 0, 0, 0], ["Cd", "2d", "1/3", "2/3", 0.4783]]}}, "values": {"formation_energy_eV_per_atom": -0.385, "energy_above_hull_meV_per_atom": 0, "cohesive_energy_eV_per_atom": 2.47, "band_gap_eV": 0.0, "states_at_fermi_level_per_eV_per_atom": 0.61, "unenhanced_sommerfeld_coefficient_mJ_per_K2_per_mol_of_atoms": 1.44, "density_g_per_cm3": 7.14, "volume_Å3_per_atom": 24.31, "magnetic_order": "ferromagnetic", "kind_of_order_is_decided_in_this_method": false, "net_moment_μB_per_formula_unit": 0.22, "dimensions_of_bonding": 3, "is_polar": false, "nearest_neighbours_Å": {"Cd–Cd": 2.83, "Y–Cd": 3.33}, "neighbours": {"Y": "12 Cd at 3.33 Å and 2 Y at 3.51 Å", "Cd": "5 Cd (3 at 2.83 and 2 at 3.51 Å) and 6 Y at 3.33 Å"}, "lowest_mixture_of_other_formulas": [{"formula": "YCd3", "space_group": "Cmcm", "share_of_atoms": 0.667, "formation_energy_eV_per_atom": -0.329, "structure_is_from": "the Materials Project"}, {"formula": "YCd", "space_group": "Pm-3m", "share_of_atoms": 0.333, "formation_energy_eV_per_atom": -0.395, "structure_is_from": "the Materials Project"}], "energy_above_that_mixture_meV_per_atom": -34}, "measured": ["Measured at an unlisted temperature, in space group P-3m1: a = 4.882 Å and c = 3.501 Å (Elmendorf and Ryba, Acta Crystallographica B 24, 462, 1968; COD 2106144). The relaxed volume is 0.9% larger. The relaxed crystal is more symmetric than the measured one: its atoms are displaced by up to 0.08 Å.", "Measured on YCd2 (P-3m1): volume 24.09 Å³/atom (diffraction)."], "notes_on_the_results": {"notes": ["The crystal's relaxation began in space group P-3m1 with 3 atoms in the primitive cell, and ended within 0.03 Å of the higher symmetry of space group P6/mmm.", "Learned potentials relaxed some other structures of this formula and put them higher, and DFT didn't calculate them, so one may still be lower. The nearest is in space group Fd-3m, and is estimated to lie about 50 meV per atom higher.", "The relaxed crystal is itself among the listed phases, one from the Materials Project, and the Materials Project or the COD lists a sample in its space group.", "The magnetic order is undecided, since the lowest states are too close to rank with confidence. DFT often gives a metal weak moments that the real one lacks, so this one's may not be real."]}, "run_times": {"relaxation_and_ground_state": ["r²SCAN single point, 8 runs: from 6 s (3 atoms, 175 k-points, spin-polarised) to 35 s (6 atoms, 288 k-points, spin-polarised, light settings) on 4 vCPUs, summing to 91 s.", "r²SCAN relaxation, 2 runs (3 atoms, 576 k-points): 10 s (5 steps) and 18 s (spin-polarised, 6 steps) on 4 vCPUs (AMD EPYC).", "r²SCAN relaxation, 2 runs (3 atoms, 3,648 k-points, 5 steps): 10 s and 19 s (spin-polarised) on 16 vCPUs (AMD EPYC).", "r²SCAN single point with band energies (3 atoms, 3,648 k-points, bands at 258 k-points, spin-polarised): 11 s on 16 vCPUs (AMD EPYC).", "Together these used 19 vCPU-minutes."]}}